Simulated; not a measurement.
{"formula": "KEuFe4P4", "space_group": "P4/mmm", "property": "orbital make-up of the electronic states", "method": {"name": "r²SCAN, with Löwdin's projections of the states", "program": "our DFT code", "known_error": "In our tests on 61 crystals, our DFT code and VASP agreed within 0.05 eV on a centre and 1 point on a share nine times in ten, but another choice of orbitals often changes a share by 10 to 60% of itself, and typically moves a centre by 0.1 eV, or by 0.3 for an early metal's d and 0.7 for a metal's p."}, "notes": ["Our DFT code projects the states on free atoms' orbitals, made orthogonal by Löwdin's method, and our own script averages over energy, so counts and shares are approximate.", "A shell's centre is the mean energy of the middle 80% of its filled states, over all its element's atoms, and its marks are the means around their 10% and 90% points. Its count includes its share of the bonds, so a formally empty shell has one too.", "Energies are from the Fermi level, and states are counted down to −12 eV, or −17 for K 3p, Eu 5d and P 3p. A shell may have gaps between its marks, so its centre is a mean and needn't be a level. Weight in a distant band can pull a mark far out, and the centre too.", "Densities of states are of both spins, and are converged to about 5%, except beside narrow peaks and in dips. Those at the Fermi level are averaged over about 0.1 eV, so beside a steep edge they take in its tail.", "The empty d shell of K isn't projected on, though those of Ca, Sr and Ba are. So the other atoms' figures take in part of that weight, and can read up to about a fifth higher than they would beside one of those three.", "The rest of the states lies in shells that aren't named, such as most elements' outer s, or in no orbital, as between the atoms. Most metals' empty p shells aren't projected on, so their neighbours' counts and shares take in part of that weight.", "The d shell of Eu is wide enough to take in part of the neighbours' states, so its weight in the filled states and at the Fermi level can be too high.", "These states are calculated without spin–orbit coupling, which would split Eu 4f.", "The remaining notes are on the crystal's structure and ground state.", "r²SCAN puts Eu's filled 4f levels too high, which narrows the gap of a compound of divalent Eu or closes it, and its volume can be 5% too small. r²SCAN puts the magnetic metals Cr, Fe and Co too low in energy beside many of their compounds, so one that has been made can seem unstable, most of all where that element is among its competing phases.", "In square sheets of Fe in tetrahedra, r²SCAN gives moments that are too large, and often a gap. Real crystals with such sheets are mostly metals, with smaller moments or, as in FeSe and LiFeAs, no magnetic order.", "r²SCAN can give a metal moments that are too large, or that the real one lacks, and can choose the wrong order."], "caution": "The crystal's structure or ground state is in some doubt; see the notes after the results.", "structure": {"cell": {"a": 3.843, "c": 12.144}, "sites": [["K", "1a", 0, 0, 0], ["Eu", "1d", 0.5, 0.5, 0.5], ["Fe", "4i", 0, 0.5, 0.2697], ["P", "2g", 0, 0, 0.371], ["P", "2h", 0.5, 0.5, 0.171]], "relaxed_in": "r²SCAN", "starting_structure": "a calculated one, made by putting other elements into a structure from the Materials Project or the Crystallography Open Database and relaxing it with the learned potential PET-OMat"}, "values": {"filled_shells": {"K 3p": {"electrons_per_atom": 6.0, "centre_eV": -14.49, "lower_mark_eV": -14.6, "upper_mark_eV": -14.4}, "Eu 5d": {"electrons_per_atom": 1.8, "centre_eV": null, "lower_mark_eV": null, "upper_mark_eV": -0.6}, "Eu 4f": {"electrons_per_atom": 6.8, "centre_eV": -0.41, "lower_mark_eV": -0.7, "upper_mark_eV": -0.2}, "Fe 3d": {"electrons_per_atom": 6.8, "centre_eV": -2.55, "lower_mark_eV": -4.7, "upper_mark_eV": -0.5}, "P 3p": {"electrons_per_atom": 3.9, "centre_eV": -3.64, "lower_mark_eV": -5.5, "upper_mark_eV": -1.1}}, "states_at_the_fermi_level_per_eV_per_atom": 0.72, "mean_states_per_eV_per_atom_in_ranges_from_the_fermi_level": {"−1.5 to 0 eV": 1.23, "−0.3 to 0 eV": 1.06, "0 to 0.3 eV": 0.34, "0 to 1.5 eV": 0.52}, "shares_at_the_fermi_level_percent": {"Fe 3d": 54, "Eu 4f": 25, "P 3p": 10, "Eu 5d": 3, "the rest": 7}, "states_at_the_fermi_level_per_eV_per_atom_of_its_element": {"Eu 5d": 0.25, "Eu 4f": 1.83, "Fe 3d": 0.97, "P 3p": 0.19}}, "ground_state": {"method": "r²SCAN", "program": "our DFT code", "energy_above_hull_meV_per_atom": 6, "magnetic_order": "antiferromagnetic"}, "notes_on_the_results": {"notes": ["Part of Eu 5d lies far down, among the s bands, which pull its lower mark down to −11.3 eV, and can pull its centre too, which comes out at −4.04 eV, so neither is given as a value.", "Within 1.5 eV of the Fermi level the density of states, per eV and atom and averaged over about 0.1 eV, is highest (2.65) at −0.40 eV. It stays above half of that from −0.58 to −0.23 eV. Within 1.5 eV of the Fermi level it is lowest (0.13) at +0.35 eV.", "The remaining notes are on the crystal's structure and ground state.", "In its magnetic order, a distortion strains the crystal by up to 1.2% and shifts atoms by up to 0.01 Å, which is averaged out in the structure that is given."]}, "run_times": {"this_property": ["Our DFT code, r²SCAN single point with density of states (20 atoms, 147 k-points, 864-point k-mesh for the density of states, spin-polarised): 4.7 min on 16 vCPUs (Intel Xeon)."]}}